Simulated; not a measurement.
{"formula": "Ca2MoO5", "space_group": "C2", "property": "electronic permittivity and Born charges", "method": {"name": "HSE06 perturbation theory, with the ions held, on the structure from r²SCAN", "program": "dft", "known_error": "In our tests of HSE06 on 19 crystals without moments, the electronic permittivity was typically 2% from the measured one, and at worst 35% too low."}, "notes": ["The indices and the reflectance, at normal incidence, hold well below the gap and above the vibrations, and the polarisability is by Clausius and Mossotti's relation. A single permittivity is a mean over directions, and the single index and the reflectance follow from the mean electronic permittivity. The principal indices are listed lowest first, and the birefringence is their spread.", "Tensors have x along a and y in the plane of a and b, and a Born tensor is that of the atom at its site's listed position, with a row for each direction of the field. An element's sites are numbered in the structure's order.", "The structure's stability wasn't tested in HSE06.", "The remaining notes are on the crystal's structure and ground state.", "In a wide-gap oxide of Ti, V, Nb, Ta, Mo or W, the gap in r²SCAN is typically 0 to 15% below the measured edge of absorption, by our tests."], "structure": {"cell": {"a": 10.414, "b": 4.339, "c": 6.45, "beta": 124.41}, "sites": [["Ca", "4c", 0.1963, 0, 0.7431], ["Mo", "2a", 0, 0.0648, 0], ["O", "2a", 0, 0.4727, 0], ["O", "4c", 0.0454, 0.9758, 0.318], ["O", "4c", 0.2134, 0.9985, 0.1276]], "relaxed_in": "r²SCAN", "starting_structure": "a calculated one from the Alexandria database"}, "values": {"electronic_permittivity": 3.36, "refractive_index": 1.83, "principal_refractive_indices": [1.777, 1.821, 1.902], "birefringence": 0.125, "reflectance_below_the_gap": 0.087, "electronic_polarisability_Å3_per_formula_unit": 12.7, "electronic_permittivity_tensor": [[3.52, 0, -0.14], [0, 3.16, 0], [-0.14, 0, 3.41]], "born_charges_e": [{"site": "Ca", "mean": 2.43, "tensor": [[2.54, 0, -0.16], [-0.23, 2.16, -0.15], [-0.12, 0.02, 2.58]]}, {"site": "Mo", "mean": 5.77, "tensor": [[6.49, 0, -0.4], [0, 4.92, 0], [-0.47, 0, 5.89]]}, {"site": "O1", "mean": -1.8, "tensor": [[-1.05, 0, -0.21], [0, -3.72, 0], [-0.19, 0, -0.64]]}, {"site": "O2", "mean": -2.24, "tensor": [[-2.01, -0.19, 0.9], [-0.15, -1.03, 0.38], [0.9, 0.43, -3.69]]}, {"site": "O3", "mean": -2.16, "tensor": [[-3.25, 0.34, -0.44], [0.3, -1.72, 0.09], [-0.45, 0.1, -1.52]]}]}, "ground_state": {"method": "r²SCAN", "program": "dft", "energy_above_hull_meV_per_atom": 71, "magnetic_order": "none"}, "notes_on_the_results": {"notes": ["The field's first k-mesh was too coarse, so HSE06's response is from a finer one."]}, "run_times": {"this_property": ["HSE06 single point (8 atoms, 24 k-points): 8 s on 16 vCPUs (AMD EPYC).", "HSE06 DFPT permittivity and Born charges with their ground state, 2 runs (8 atoms): 5.7 min (24 k-points) and 23 min (108 k-points, 144-point k-mesh for the field's response in a reduced basis, 384-point k-mesh for the sum of the electric susceptibility, 3×3×3 k-mesh for the exact exchange in that response) on 16 vCPUs (AMD EPYC).", "Together these used 7.6 vCPU-hours."]}}